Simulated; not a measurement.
{"formula": "RbAg(NO3)2", "space_group": "P2_1/c", "property": "elastic stiffness", "method": {"name": "r²SCAN, from the stresses under strains of about 1% with the atoms relaxed, at 0 K", "program": "dft", "known_error": "In our tests of r²SCAN on semiconductors and insulators without moments, the bulk modulus was typically 6% from the measured one (167 crystals), and the shear modulus 4%, mostly too high (57)."}, "notes": ["The constants are the independent ones, in Voigt's notation, with x along a and y in the plane of a and b.", "The first three moduli are a polycrystal's, as Hill's means of Reuss's and Voigt's bounds, and they give the sound speeds and the Debye temperature. The hydrostatic bulk modulus is a single crystal's, in the limit of zero pressure. The minimum conductivity is Cahill's estimate of what vibrations alone would carry in the same solid fully disordered, at high temperature, and isn't the crystal's.", "An elastically stable crystal can still have unstable vibrations.", "The remaining notes are on the crystal's structure and ground state.", "r²SCAN puts Cu's and Ag's filled d levels too high, so such a compound's gap is typically 0.8 to 1.5 eV too narrow, and can close."], "values": {"bulk_modulus_GPa": 25.2, "shear_modulus_GPa": 10.1, "young_modulus_GPa": 26.7, "poisson_ratio": 0.32, "elastically_stable": true, "elastic_constants_GPa": {"C11": 37.6, "C12": 24.5, "C13": 19.6, "C22": 46.7, "C23": 18.3, "C33": 32.8, "C44": 11.1, "C55": 10.1, "C66": 12.7, "C15": 5.8, "C25": 4.2, "C35": 4.4, "C46": 1.1}, "density_g_per_cm3": 3.62, "hydrostatic_bulk_modulus_GPa": 23.6, "bulk_modulus_bounds_GPa": [23.6, 26.9], "shear_modulus_bounds_GPa": [9.7, 10.4], "universal_anisotropy_index": 0.49, "bulk_over_shear_modulus": 2.5, "young_moduli_along_x_y_z_GPa": [20.2, 29.4, 21.4], "linear_compressibilities_along_x_y_z_per_TPa": [13.9, 7.93, 20.5], "longitudinal_sound_speed_km_per_s": 3.27, "transverse_sound_speed_km_per_s": 1.67, "mean_sound_speed_km_per_s": 1.87, "debye_temperature_K": 228, "minimum_lattice_thermal_conductivity_W_per_m_K": 0.62}, "structure": {"cell": {"a": 8.239, "b": 5.036, "c": 14.102, "beta": 95.58}, "sites": [["Rb", "4e", 0.2358, 0.0475, 0.4385], ["Ag", "4e", 0.3032, 0.5739, 0.2225], ["N", "4e", 0.0639, 0.1318, 0.1687], ["N", "4e", 0.4385, 0.0354, 0.1047], ["O", "4e", 0.0693, 0.519, 0.3516], ["O", "4e", 0.0889, 0.1439, 0.6317], ["O", "4e", 0.1733, 0.0305, 0.225], ["O", "4e", 0.3311, 0.5424, 0.5432], ["O", "4e", 0.4763, 0.225, 0.6124], ["O", "4e", 0.489, 0.132, 0.8382]], "relaxed_in": "r²SCAN", "starting_structure": "a measured one from the Crystallography Open Database"}, "ground_state": {"method": "r²SCAN", "program": "dft", "energy_above_hull_meV_per_atom": 0, "magnetic_order": "none"}, "run_times": {"this_property": ["r²SCAN relaxation in a fixed cell for the elastic constants, 9 runs (40 atoms, 36 k-points): from 28 s (3 steps) to 92 s (6 steps) on 16 vCPUs (Intel Xeon), summing to 8.7 min."]}}